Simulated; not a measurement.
{"formula": "Mg11Pt4In9", "space_group": "Cmmm", "property": "relaxed structure and formation energy", "method": {"name": "r²SCAN", "program": "our DFT code", "known_error": "On alloys and other crystals with few anions or none in our tests, it missed measured formation enthalpies by 0.05 eV per atom and volumes by 1.5% on average. Its competing phases and elements may have used any of our builds. Put on one zero, their energies agreed within 0.13 meV per atom in nine of ten, but about one magnetic run in fifty ended in another state."}, "notes": ["A learned potential took the relaxation's first steps, and DFT finished it. No distortion of lower symmetry was looked for, except any that an order of spins or orbitals brings, so the crystal may be unstable against one.", "The values with spin–orbit coupling rest on a further run, with no atom moved. All the others leave it out. In our tests on six compounds, our DFT code and VASP differed by 0.01 eV per atom on average in the coupling's effect on the formation energy.", "The hull is built from a list of measured and predicted phases of these elements, in the same method. Most of those were relaxed by a learned potential and then loosely by DFT, which in a few left the potential's cell as it was.", "In our tests the cohesive energies of 22 transition metals missed by 0.4 eV per atom on average, and a compound carries its elements' errors in proportion.", "The states at the Fermi level are averaged over about 0.1 eV.", "A label such as Mg1 counts that element's sites, in the structure's order.", "The formation energy is relative to hcp Mg, fcc Pt and tetragonal In.", "Our list of phases has no other structure of this formula, so none was compared."], "structure": {"cell": {"a": 13.75, "b": 20.485, "c": 3.489}, "sites": [["Mg", "2a", 0, 0, 0], ["Mg", "4g", 0.3134, 0, 0], ["Mg", "4i", 0, 0.1574, 0], ["Mg", "4i", 0, 0.3741, 0], ["Mg", "8p", 0.2461, 0.1709, 0], ["Pt", "8q", 0.1497, 0.3996, 0.5], ["In", "2c", 0.5, 0, 0.5], ["In", "8q", 0.1091, 0.2609, 0.5], ["In", "8q", 0.1457, 0.0742, 0.5]], "relaxed_in": "r²SCAN", "before_relaxation": {"source": "a calculated one from the Alexandria database", "space_group": "Cmmm", "cell": {"a": 13.957, "b": 20.527, "c": 3.507}, "sites": [["Mg", "2a", 0, 0, 0], ["Mg", "4g", 0.3126, 0, 0], ["Mg", "4i", 0, 0.1562, 0], ["Mg", "4i", 0, 0.373, 0], ["Mg", "8p", 0.2479, 0.172, 0], ["Pt", "8q", 0.1494, 0.3994, 0.5], ["In", "2c", 0.5, 0, 0.5], ["In", "8q", 0.1089, 0.2591, 0.5], ["In", "8q", 0.1453, 0.0755, 0.5]]}}, "values": {"formation_energy_eV_per_atom": -0.417, "energy_above_hull_meV_per_atom": 48, "cohesive_energy_eV_per_atom": 3.05, "band_gap_eV": 0.0, "states_at_fermi_level_per_eV_per_atom": 0.31, "unenhanced_sommerfeld_coefficient_mJ_per_K2_per_mol_of_atoms": 0.73, "density_g_per_cm3": 7.03, "volume_Å3_per_atom": 20.47, "magnetic_order": "none", "formation_energy_with_spin_orbit_eV_per_atom": -0.404, "band_gap_with_spin_orbit_eV": 0.0, "states_at_fermi_level_with_spin_orbit_per_eV_per_atom": 0.32, "dimensions_of_bonding": 3, "is_polar": false, "nearest_neighbours_Å": {"Mg–Pt": 2.68, "Pt–In": 2.86, "Mg–In": 2.98}, "neighbours": {"Mg1": "8 In at 3.06 Å and 4 Mg (2 at 3.22 and 2 at 3.49 Å) [cuboctahedron]", "Mg2 and Mg4": "4 Pt at 2.74 to 2.75 Å and 6 In at 3.10 to 3.27 Å", "Mg3": "8 In (4 at 3.13 and 4 at 3.16 Å) and 5 Mg (1 at 3.22, 2 at 3.39 and 2 at 3.49 Å)", "Mg5": "2 Pt at 2.68 Å (81° apart), 6 In (2 at 2.98, 2 at 2.99 and 2 at 3.16 Å) and 4 Mg (1 at 3.24, 1 at 3.39 and 2 at 3.49 Å)", "Pt": "6 Mg (2 at 2.68, 2 at 2.74 and 2 at 2.75 Å) and 3 In (1 at 2.86, 1 at 2.90 and 1 at 2.91 Å)", "In1": "4 Pt at 2.91 Å, 8 Mg (4 at 3.10 and 4 at 3.11 Å) and 2 In at 3.49 Å", "In2 and In3": "1 Pt at 2.86 to 2.90 Å, 8 Mg at 2.98 to 3.27 Å and 3 In (1 at 3.00 to 3.04 and 2 at 3.49 Å)"}, "shortest_distances_of_other_pairs_Å": {"Pt–Pt": 3.49}, "lowest_mixture_of_other_formulas": [{"formula": "Mg7Pt4In5", "space_group": "P-6m2", "share_of_atoms": 0.667, "formation_energy_eV_per_atom": -0.631, "structure_is_from": "our own calculations"}, {"formula": "MgIn", "space_group": "P4/mmm", "share_of_atoms": 0.333, "formation_energy_eV_per_atom": -0.136, "structure_is_from": "the Materials Project"}], "energy_above_that_mixture_meV_per_atom": 48}, "notes_on_the_results": {"notes": ["The relaxed crystal is itself among the listed phases, one from Alexandria.", "No moments survive from a start with parallel spins."]}, "run_times": {"relaxation_and_ground_state": ["The learned potential PET-MAD, first guess at the structure, which DFT may not use (24 atoms): 13 s on 4 vCPUs (Intel Xeon).", "Our DFT code, r²SCAN single point, 2 runs (24 atoms): 15 s (64 k-points, light settings) and 18 s (20 k-points, spin-polarised) on 4 vCPUs (AMD EPYC).", "Our DFT code, r²SCAN single point, 2 runs (24 atoms): 14 s (192 k-points) and 15 s (64 k-points, spin-polarised, light settings) on 16 vCPUs (AMD EPYC).", "Our DFT code, r²SCAN relaxation (24 atoms, 99 k-points, 4 steps): 15 s on 16 vCPUs (AMD EPYC).", "Our DFT code, r²SCAN single point with band energies (24 atoms, 108 k-points, bands at 104 k-points): 28 s on 16 vCPUs (AMD EPYC).", "Our DFT code, r²SCAN single point with density of states (24 atoms, 81 k-points, 648-point k-mesh for the density of states): 30 s on 16 vCPUs (Intel Xeon).", "Our DFT code, r²SCAN+SOC single point with density of states (24 atoms, 81 k-points, 648-point k-mesh for the density of states): 75 s on 16 vCPUs (AMD EPYC).", "Together these used 50 vCPU-minutes."]}}